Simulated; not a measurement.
{"formula": "Y2CrVO8", "space_group": "F222", "property": "electronic permittivity and Born charges", "method": {"name": "HSE06 perturbation theory, with the ions held, on the structure from r²SCAN+U (U = 1 eV on Cr and 1 eV on V), in its magnetic order", "program": "dft", "known_error": "In our tests of HSE06 on 15 magnetic insulators, beside four in which it gave no value or didn't finish, the electronic permittivity was typically 6% from the measured one, and no crystal's mean error was much over 10%, except in two compounds of Eu, whose values were 20 and 51% too high."}, "notes": ["The indices and the reflectance, at normal incidence, hold well below the gap and above the vibrations, and the polarisability is by Clausius and Mossotti's relation. A single permittivity is a mean over directions, and the single index and the reflectance follow from the mean electronic permittivity. The principal indices are listed lowest first, and the birefringence is their spread.", "Tensors have x along a and y in the plane of a and b, and a Born tensor is that of the atom at its site's listed position, with a row for each direction of the field. An element's sites are numbered in the structure's order.", "The structure's stability wasn't tested in HSE06.", "The remaining notes are on the crystal's structure and ground state.", "r²SCAN+U can choose the wrong magnetic order, or give one to a crystal that really has none.", "With a U, an order of the d orbitals can distort a crystal far more than it really does."], "caution": "Some of these results are doubtful; see the notes after them.", "structure": {"cell": {"a": 6.266, "b": 10.028, "c": 10.113}, "sites": [["Y", "4a", 0, 0, 0], ["Y", "4c", 0.25, 0.25, 0.25], ["Cr", "4b", 0, 0, 0.5], ["V", "4d", 0.25, 0.25, 0.75], ["O", "16k", 0.0752, 0.1568, 0.8407], ["O", "16k", 0.1731, 0.0953, 0.4125]], "relaxed_in": "r²SCAN+U (U = 1 eV on Cr and 1 eV on V)", "starting_structure": "a calculated one, made by putting other elements into a structure from the Materials Project or the Crystallography Open Database and relaxing it with the learned potential PET-OMat"}, "values": {"electronic_permittivity": 3.89, "refractive_index": 1.97, "principal_refractive_indices": [1.898, 1.907, 2.104], "birefringence": 0.206, "reflectance_below_the_gap": 0.107, "electronic_polarisability_Å3_per_formula_unit": 18.6, "electronic_permittivity_tensor": [[4.43, 0, 0], [0, 3.6, 0], [0, 0, 3.64]], "born_charges_e": [{"site": "Y1", "mean": 4.37, "tensor": [[4.97, 0, 0], [0, 4.11, 0], [0, 0, 4.04]]}, {"site": "Y2", "mean": 4.43, "tensor": [[4.91, 0, 0], [0, 4.06, 0], [0, 0, 4.32]]}, {"site": "Cr", "mean": 3.95, "tensor": [[5.17, 0, 0], [0, 2.95, 0], [0, 0, 3.73]]}, {"site": "V", "mean": 3.97, "tensor": [[4.9, 0, 0], [0, 3.53, 0], [0, 0, 3.49]]}, {"site": "O1", "mean": -2.09, "tensor": [[-2.46, -0.86, 0.85], [-0.87, -1.91, 1.08], [0.86, 1.07, -1.9]]}, {"site": "O2", "mean": -2.09, "tensor": [[-2.52, -0.81, 0.81], [-0.79, -1.75, 1.01], [0.87, 1.08, -2.0]]}]}, "ground_state": {"method": "r²SCAN+U", "program": "dft", "energy_above_hull_meV_per_atom": 1, "magnetic_order": "ferromagnetic", "kind_of_order_is_decided_in_this_method": false}, "notes_on_the_results": {"notes": ["Where the gap without exact exchange is narrow or closed, as it is here, HSE06's electronic permittivity can be far off.", "The remaining notes are on the crystal's structure and ground state.", "The crystal's relaxation began in space group I-4m2 with 12 atoms in the primitive cell, and didn't keep that symmetry.", "The magnetic order is undecided, since the lowest states are too close to rank with confidence.", "The gap depends on the order: in r²SCAN+U and on the same k-points, another state, with opposed spins and no net moment, has a gap that is 0.15 eV wider.", "In our tests on oxides of tetravalent or pentavalent Cr, so narrow a gap in r²SCAN with a U was typically a quarter of HSE06's. So it may be several times too narrow, though the only one that we could set against measurement was too wide."]}, "run_times": {"this_property": ["HSE06 single point (12 atoms, 45 k-points, spin-polarised): 1.9 min on 16 vCPUs (AMD EPYC).", "HSE06 DFPT permittivity and Born charges with their ground state (12 atoms, 45 k-points, further k-points of its own for the field's response, spin-polarised): 1.9 min on 32 vCPUs (AMD EPYC).", "Together these used 90 vCPU-minutes."]}}